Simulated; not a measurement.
{"formula": "NaOs2F11", "space_group": "I4/mcm", "property": "orbital make-up of the electronic states", "method": {"name": "r²SCAN, with Löwdin's projections of the states", "program": "our DFT code", "known_error": "In our tests on 61 crystals, our DFT code and VASP agreed within 0.05 eV on a centre and 1 point on a share nine times in ten, but another choice of orbitals often changes a share by 10 to 60% of itself, and typically moves a centre by 0.1 eV, or by 0.3 for an early metal's d and 0.7 for a metal's p."}, "notes": ["Our DFT code projects the states on free atoms' orbitals, made orthogonal by Löwdin's method, and our own script averages over energy, so counts and shares are approximate.", "A shell's centre is the mean energy of the middle 80% of its filled states, over all its element's atoms, and its marks are the means around their 10% and 90% points. Its count includes its share of the bonds, so a formally empty shell has one too.", "What a shell has below the lowest energy that is counted, as in the 2s bands of N, O and F, is left out, so its count can be short.", "Energies are from the valence-band top, and states are counted down to −12 eV. A shell may have gaps between its marks, so its centre is a mean and needn't be a level. Weight in a distant band can pull a mark far out, and the centre too.", "The shares of the highest filled and the lowest empty state are means over any states that are degenerate with them. Those within 0.3 eV can differ, since a flatter band nearby can outweigh that state.", "The rest of the states lies in shells that aren't named, such as most elements' outer s, or in no orbital, as between the atoms. Most metals' empty p shells aren't projected on, so their neighbours' counts and shares take in part of that weight.", "These states are calculated without spin–orbit coupling, which would split Os 5d.", "The remaining notes are on the crystal's structure and ground state.", "With spin–orbit coupling a gap in r²SCAN is usually too narrow, so it needn't be nearer the real one than the gap without.", "The magnetic orders were compared without spin–orbit coupling, which is strong on Os, and can change which is lowest.", "r²SCAN can choose the wrong magnetic order, or give one to a crystal that really has none."], "caution": "The crystal's structure or ground state is in some doubt; see the notes after the results.", "structure": {"cell": {"a": 8.987, "c": 10.455}, "sites": [["Na", "4a", 0, 0, 0.25], ["Os", "8h", 0.159, 0.659, 0], ["F", "4d", 0, 0.5, 0], ["F", "8h", 0.3025, 0.8025, 0], ["F", "32m", 0.0556, 0.2351, 0.3727]], "relaxed_in": "r²SCAN", "starting_structure": "a calculated one from the Alexandria database"}, "values": {"filled_shells": {"Os 5d": {"electrons_per_atom": 5.0, "centre_eV": -4.43, "lower_mark_eV": -7.1, "upper_mark_eV": -0.2}, "F 2p": {"electrons_per_atom": 5.5, "centre_eV": -4.11, "lower_mark_eV": -6.6, "upper_mark_eV": -2.3}}, "shares_within_0.3_eV_of_the_valence_band_top_percent": {"Os 5d": 52, "F 2p": 47, "the rest": 2}, "shares_within_0.3_eV_of_the_conduction_band_bottom_percent": {"Os 5d": 69, "F 2p": 29, "the rest": 2}, "shares_of_the_highest_filled_state_percent": {"Os 5d": 51, "F 2p": 47, "the rest": 1}, "shares_of_the_lowest_empty_state_percent": {"Os 5d": 70, "F 2p": 28, "the rest": 2}}, "ground_state": {"method": "r²SCAN", "program": "our DFT code", "energy_above_hull_meV_per_atom": 23, "magnetic_order": "antiferromagnetic"}, "notes_on_the_results": {"notes": ["The remaining notes are on the crystal's structure and ground state.", "Without a U, the gap in r²SCAN of a compound with moments on an open d shell can be several times too narrow."]}, "run_times": {"this_property": ["Our DFT code, r²SCAN single point with density of states (28 atoms, 4×4×4 k-mesh, 9×9×9 k-mesh for the density of states, spin-polarised): 4.3 min on 16 vCPUs (Intel Xeon)."]}}